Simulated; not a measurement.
{"material": "amorphous SiO₂/largely crystalline HfO₂ with an oxide layer of 75% Al and 25% V", "family": "dipole layers between amorphous silica and largely crystalline hafnia", "design": {"dopant": "V", "codopant": "Al", "share": 75}, "added_cations_1e14_per_cm2": {"Al": 5.44, "V": 1.81}, "method": "Learned potentials made this structure. NEP89 quenched the two films, and PET-MAD relaxed them, and then, with every mass set to 25 u, melted the middle of the stack at 5000 K, held it at 3200 K for 4.5 ps, cooled it to 1400 K in 9 ps and then to 100 K, and relaxed it. r²SCAN at 500 eV (PAW, Γ point, dipole correction) then relaxed it for up to 12 steps, towards 0.12 eV/Å. Atoms tagged 0 stayed where the potentials put them, and those tagged 2 moved as one body. The undoped stacks' and crystalline oxides' values were calculated beforehand in the DFT code, with the same PAW files. A threshold shift is the vacuum step of a blank, which is the same stack with a layer of HfO₂, less this stack's.", "check_against_measurements": "This method missed its check: for six elements, differences between mean shifts were 0.32 V off, where 0.25 was allowed and predicting no change gives 0.44. That supports a large change's direction, and not its size. The other quantities are unchecked. Measured with Al alone, in other stacks: +40 mV for each 10¹⁴/cm² (Suarez-Segovia et al., IEEE Electron Device Letters), and +0.12 V for 0.56 nm of its oxide (Zheng et al., IEEE Transactions on Electron Devices, 2022). No measured shift was compared for V.", "limits": "There is no silicon channel, gate metal or fixed charge, and the layer was put at the interface by hand. The potentials have no explicit long-range electrostatics. PET-MAD's energies favour large dipoles more than r²SCAN's do, so it probably exaggerates differences between layers. The slab's free faces can set its gap. The melt's height is fixed by an assumed volume for each oxide, which the added thickness mostly repeats.", "note": "This is one small glass. Its step scatters from glass to glass by 0.6 to 1.2 V, depending on the layer, so only the mean of many is a prediction. A state's shares are as the DFT code divides it among the atoms, and another division would give other shares.", "zero_of_the_shifts": "The blank only adds HfO₂ to HfO₂, which should shift nothing, yet its vacuum step lies 0.26 ± 0.05 V from that of the stack with no layer, for an unknown cause. So the zero of these shifts is unsure by about that much, and those from the blank were mostly more negative than the measured ones.", "threshold_shift_of_all_cells_V": {"mean": 0.284, "standard_error": 0.077, "cells": 127, "mean_from_the_stack_with_no_layer": 0.555}, "r2SCAN": {"vacuum_step_hafnia_less_silica_eV": -2.077, "slab_gap_eV": 1.296, "highest_filled_state_shares": {"O": 0.94, "Si": 0.01, "Hf": 0.0, "Al": 0.04, "V": 0.0}, "lowest_empty_state_shares": {"O": 0.24, "Si": 0.01, "Hf": 0.0, "Al": 0.0, "V": 0.74}, "threshold_shift_V": 0.216, "largest_force_left_eV_per_angstrom": 0.394, "dopants": {"Al": {"effective_coordination_number": 3.76, "oxygen_bond_angstrom": 1.754, "share_of_its_oxygens_on_Si": 0.5, "share_of_its_oxygens_on_Hf": 0.45}, "V": {"effective_coordination_number": 3.41, "oxygen_bond_angstrom": 1.719, "share_of_its_oxygens_on_Si": 0.38, "share_of_its_oxygens_on_Hf": 0.38}}, "Si_O_Si_bridges": 42, "oxygens_on_one_Si": 12, "O_O_bonds": 0}, "structure_from_the_learned_potentials": {"cell_angstrom": [10.5, 10.5, 29.0], "elements": "O O O O Si O Si O O O O O Si O O Si Si Si O Si Si O O O Si O Si O O Si O O O Si O O O O O Si Si O O Si O O O O O Si Si O O O O O O Si Si O Si O O O Si Si O O Si O O Si O Hf Hf O O O O O O O O O O O O Hf O O Hf Hf O O O Hf Hf O O Hf O Hf Hf O Hf Hf Hf Hf O O Hf O Hf O O O O O O O O O O Hf O O O O Hf Hf Hf Hf O O O O Hf O Hf O O Hf O O O O Al O O O O O Al V Al O Al V Al O Al O O O O O", "tags": "0100111100100001010001101111000100100000111011001000101111110001101011012121122222111221122212221112111211211122221211112111212221121222222121111111111111111111111111", "positions_angstrom": [[7.958, 3.794, 7.796], [5.96, 8.575, 10.299], [5.118, 6.359, 5.496], [9.864, 5.05, 6.246], [2.911, 9.711, 9.679], [0.68, 2.757, 9.826], [2.676, 4.718, 11.177], [6.285, 10.331, 12.225], [9.252, 0.925, 7.948], [0.346, 1.408, 5.815], [7.135, 5.125, 12.006], [6.62, 9.999, 7.81], [1.799, 3.466, 8.759], [5.679, 4.941, 7.585], [5.818, 0.955, 5.637], [1.877, 7.523, 11.288], [1.825, 1.175, 6.492], [5.87, 8.764, 11.974], [1.164, 7.209, 6.703], [4.845, 2.131, 6.188], [5.746, 4.946, 5.952], [6.335, 3.741, 9.86], [6.907, 2.404, 11.986], [1.703, 10.051, 6.498], [0.958, 1.266, 10.424], [4.63, 8.444, 12.96], [7.966, 6.508, 12.257], [8.844, 3.618, 10.663], [5.318, 7.782, 7.826], [0.31, 5.913, 7.277], [3.46, 8.271, 6.151], [1.866, 2.906, 14.246], [8.858, 8.914, 8.977], [5.643, 9.071, 8.759], [2.76, 8.873, 11.028], [2.117, 8.838, 8.576], [7.311, 4.863, 5.488], [4.976, 3.59, 5.436], [1.847, 2.175, 7.78], [2.095, 8.552, 6.978], [9.608, 7.514, 9.631], [8.741, 0.69, 12.768], [7.836, 0.592, 10.248], [9.296, 1.217, 6.318], [8.772, 6.387, 13.69], [2.994, 3.913, 9.748], [4.357, 10.012, 9.077], [9.771, 6.56, 8.303], [8.75, 6.832, 10.837], [6.4, 3.652, 8.269], [5.002, 7.804, 6.226], [8.697, 2.614, 5.742], [0.584, 7.638, 10.289], [8.28, 0.032, 5.769], [10.362, 0.16, 10.141], [8.449, 10.078, 15.139], [3.499, 3.947, 12.36], [8.988, 0.013, 9.27], [7.421, 0.886, 11.808], [1.367, 7.517, 12.795], [6.719, 10.214, 6.173], [3.318, 1.574, 5.914], [5.481, 2.404, 7.698], [9.764, 3.711, 13.246], [9.423, 0.334, 14.178], [8.514, 4.124, 6.3], [2.386, 0.71, 10.014], [6.064, 8.851, 5.548], [7.328, 3.75, 11.153], [7.045, 7.795, 12.509], [1.253, 4.799, 8.01], [3.507, 3.501, 13.929], [6.326, 2.496, 21.74], [7.0, 9.915, 16.497], [7.79, 2.494, 23.133], [0.083, 7.684, 15.478], [4.902, 4.248, 20.029], [1.072, 5.997, 21.744], [1.073, 9.501, 21.74], [1.075, 2.5, 21.75], [9.048, 9.51, 21.542], [3.837, 7.75, 23.499], [4.592, 5.829, 17.767], [10.244, 4.527, 15.972], [7.781, 7.968, 19.214], [6.643, 4.242, 23.562], [3.8, 9.511, 21.544], [9.084, 6.421, 15.634], [6.244, 1.369, 16.281], [3.835, 4.248, 23.51], [5.213, 7.745, 22.034], [7.795, 5.994, 23.132], [4.913, 3.011, 17.703], [1.398, 7.749, 23.552], [9.051, 2.498, 21.551], [5.207, 0.747, 22.032], [9.47, 2.473, 19.265], [4.784, 7.62, 19.811], [0.244, 9.473, 17.759], [10.457, 0.75, 22.035], [10.126, 4.37, 19.653], [3.602, 5.779, 19.483], [1.43, 7.796, 17.228], [6.648, 7.745, 23.558], [1.574, 0.61, 17.74], [4.222, 9.57, 19.3], [7.795, 9.498, 23.129], [9.249, 9.437, 19.284], [0.884, 1.666, 12.027], [8.127, 10.472, 18.02], [2.545, 5.997, 23.129], [6.322, 9.496, 21.744], [2.544, 2.498, 23.138], [9.083, 4.249, 23.506], [2.104, 5.883, 16.514], [1.391, 0.747, 23.561], [7.334, 5.599, 18.466], [2.74, 9.136, 18.04], [10.068, 6.374, 17.684], [1.862, 6.533, 18.851], [9.082, 0.746, 23.507], [4.896, 7.233, 15.782], [2.671, 0.925, 19.297], [0.942, 4.741, 17.793], [6.64, 0.747, 23.558], [10.24, 7.775, 19.976], [3.833, 0.75, 23.506], [1.394, 4.251, 23.564], [10.46, 7.75, 22.03], [3.978, 2.534, 19.418], [8.908, 6.269, 19.418], [10.459, 4.246, 22.038], [5.647, 9.173, 17.918], [9.05, 6.0, 21.546], [9.087, 7.751, 23.5], [3.802, 5.994, 21.546], [2.544, 9.501, 23.128], [3.8, 2.502, 21.552], [5.207, 4.243, 22.037], [7.774, 2.734, 18.365], [6.324, 5.993, 21.747], [6.214, 7.137, 17.847], [2.928, 1.006, 16.39], [2.529, 4.001, 18.917], [0.372, 10.028, 13.851], [2.8, 0.382, 13.467], [10.259, 3.679, 11.621], [3.818, 4.723, 14.863], [5.122, 0.816, 19.894], [0.448, 2.462, 17.873], [1.117, 4.691, 11.494], [6.912, 4.11, 16.103], [0.05, 3.389, 14.685], [1.448, 1.17, 13.63], [3.862, 5.862, 16.119], [10.189, 0.713, 19.895], [1.125, 8.388, 14.22], [6.534, 2.933, 17.13], [4.517, 1.057, 15.527], [4.43, 2.261, 14.291], [4.296, 8.504, 14.708], [2.941, 6.308, 10.979], [2.526, 8.476, 15.279], [10.299, 1.594, 14.849], [7.611, 7.67, 16.409], [5.156, 9.931, 15.297]]}, "structure_after_r2SCAN": {"cell_angstrom": [10.5, 10.5, 29.0], "elements": "O O O O Si O Si O O O O O Si O O Si Si Si O Si Si O O O Si O Si O O Si O O O Si O O O O O Si Si O O Si O O O O O Si Si O O O O O O Si Si O Si O O O Si Si O O Si O O Si O Hf Hf O O O O O O O O O O O O Hf O O Hf Hf O O O Hf Hf O O Hf O Hf Hf O Hf Hf Hf Hf O O Hf O Hf O O O O O O O O O O Hf O O O O Hf Hf Hf Hf O O O O Hf O Hf O O Hf O O O O Al O O O O O Al V Al O Al V Al O Al O O O O O", "tags": "0100111100100001010001101111000100100000111011001000101111110001101011012121122222111221122212221112111211211122221211112111212221121222222121111111111111111111111111", "positions_angstrom": [[7.958, 3.794, 7.796], [6.084, 8.627, 10.258], [5.118, 6.359, 5.496], [9.864, 5.05, 6.246], [2.893, 9.77, 9.643], [0.722, 2.788, 9.926], [2.743, 4.947, 10.864], [6.471, 10.394, 12.219], [9.252, 0.925, 7.948], [0.346, 1.408, 5.815], [7.059, 5.189, 11.944], [6.62, 9.999, 7.81], [1.799, 3.466, 8.759], [5.679, 4.941, 7.585], [5.818, 0.955, 5.637], [1.886, 7.587, 11.131], [1.825, 1.175, 6.492], [6.024, 8.841, 11.898], [1.164, 7.209, 6.703], [4.845, 2.131, 6.188], [5.746, 4.946, 5.952], [6.274, 3.715, 9.857], [7.114, 2.482, 11.961], [1.703, 10.051, 6.498], [1.026, 1.261, 10.506], [4.709, 8.479, 12.734], [7.972, 6.514, 12.208], [8.809, 3.895, 10.428], [5.318, 7.782, 7.826], [0.31, 5.913, 7.277], [3.46, 8.271, 6.151], [2.075, 3.105, 14.008], [8.858, 8.914, 8.977], [5.643, 9.071, 8.759], [2.649, 9.028, 11.032], [2.117, 8.838, 8.576], [7.311, 4.863, 5.488], [4.976, 3.59, 5.436], [1.847, 2.175, 7.78], [2.095, 8.552, 6.978], [9.591, 7.526, 9.601], [9.01, 0.764, 12.524], [7.862, 0.652, 10.162], [9.296, 1.217, 6.318], [8.798, 6.31, 13.599], [3.084, 3.956, 9.581], [4.357, 10.012, 9.077], [9.771, 6.56, 8.303], [8.766, 6.806, 10.797], [6.4, 3.652, 8.269], [5.002, 7.804, 6.226], [8.697, 2.614, 5.742], [0.549, 7.756, 10.228], [8.28, 0.032, 5.769], [10.393, 0.205, 10.157], [8.705, 10.301, 14.893], [3.522, 4.243, 12.082], [9.035, 0.014, 9.259], [7.581, 0.96, 11.735], [1.442, 7.39, 12.647], [6.719, 10.214, 6.173], [3.318, 1.574, 5.914], [5.481, 2.404, 7.698], [10.003, 3.739, 12.849], [9.724, 0.495, 13.936], [8.514, 4.124, 6.3], [2.403, 0.79, 9.877], [6.064, 8.851, 5.548], [7.346, 3.839, 11.074], [7.179, 7.884, 12.49], [1.253, 4.799, 8.01], [3.629, 3.688, 13.587], [6.518, 2.628, 21.236], [7.147, 10.095, 16.057], [7.983, 2.625, 22.629], [0.146, 7.72, 15.229], [5.183, 4.363, 19.525], [1.265, 6.128, 21.239], [1.265, 9.632, 21.236], [1.268, 2.631, 21.246], [9.241, 9.641, 21.038], [4.029, 7.882, 22.995], [4.935, 5.862, 17.363], [10.42, 4.602, 15.634], [7.899, 8.023, 18.825], [6.835, 4.373, 23.058], [3.992, 9.642, 21.039], [9.096, 6.45, 15.529], [6.418, 1.541, 15.647], [4.027, 4.38, 23.006], [5.405, 7.876, 21.529], [7.987, 6.125, 22.628], [5.022, 3.056, 17.12], [1.59, 7.881, 23.048], [9.243, 2.629, 21.046], [5.399, 0.878, 21.528], [9.564, 2.577, 18.744], [4.972, 7.759, 19.312], [0.346, 9.612, 17.325], [10.649, 0.881, 21.531], [10.247, 4.463, 19.173], [3.833, 5.909, 19.011], [1.578, 7.886, 16.86], [6.84, 7.876, 23.054], [1.66, 0.711, 17.217], [4.359, 9.736, 18.824], [7.988, 9.63, 22.625], [9.356, 9.595, 18.819], [1.21, 1.54, 12.095], [8.205, 10.695, 17.679], [2.737, 6.128, 22.625], [6.514, 9.627, 21.239], [2.736, 2.629, 22.633], [9.275, 4.38, 23.002], [2.352, 5.936, 16.163], [1.583, 0.878, 23.057], [7.905, 5.923, 17.353], [2.856, 9.334, 17.578], [10.406, 6.486, 17.331], [2.136, 6.728, 18.474], [9.274, 0.877, 23.003], [5.043, 7.392, 15.506], [2.905, 1.108, 18.643], [1.148, 4.795, 17.359], [6.832, 0.878, 23.054], [10.397, 7.9, 19.463], [4.025, 0.881, 23.002], [1.587, 4.382, 23.06], [10.652, 7.881, 21.526], [4.208, 2.685, 18.913], [9.136, 6.411, 18.924], [10.651, 4.378, 21.534], [5.796, 9.368, 17.497], [9.242, 6.131, 21.042], [9.279, 7.882, 22.995], [3.995, 6.126, 21.042], [2.736, 9.633, 22.623], [3.992, 2.633, 21.047], [5.399, 4.374, 21.533], [7.91, 2.984, 17.782], [6.516, 6.124, 21.243], [6.376, 7.361, 17.368], [2.817, 1.087, 15.603], [2.747, 4.131, 18.499], [0.643, 10.097, 13.756], [3.135, 0.239, 13.266], [10.316, 3.981, 11.211], [4.148, 4.83, 14.533], [5.309, 0.951, 19.414], [0.616, 2.569, 17.447], [1.152, 5.025, 11.034], [6.989, 4.244, 15.498], [0.279, 3.503, 14.306], [1.894, 1.138, 13.675], [4.099, 5.945, 15.781], [10.358, 0.839, 19.401], [1.188, 8.376, 13.986], [6.665, 3.067, 16.527], [4.634, 1.175, 14.96], [4.539, 2.39, 13.76], [4.358, 8.614, 14.439], [3.046, 6.524, 10.633], [2.622, 8.487, 15.007], [10.542, 1.738, 14.642], [7.691, 8.055, 15.952], [5.228, 10.044, 14.984]]}, "run_times": ["melt and quench of 2 cells with the learned potential PET-MAD, 64 runs (166 atoms): 2,394 to 5,449 s each on 4 vCPUs (AMD EPYC, Intel Xeon).", "r²SCAN relaxation, 128 runs (166 atoms): 111 to 646 s each on 16 vCPUs (AMD EPYC, Intel Xeon).", "HSE06 single point, 4 runs (166 atoms): 408 to 1,117 s each on 16 vCPUs (AMD EPYC, Intel Xeon)."]}